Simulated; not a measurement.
{"formula": "Cs5BiMo4O16", "space_group": "C2/c", "property": "point defect", "of": {"defect": "Pr on Bi's site"}, "method": {"name": "r²SCAN supercell at one k-point, searched from several starting structures in PBEsol, corrected for its size, and set against HSE06's band edges, with the 4f electrons of Pr held in the core, as many as Pr³⁺ has", "program": "VASP 6.6.1, with our DFT code for the band edges and the permittivity, and pydefect 0.10.1 for the correction", "known_error": "This sort of defect wasn't checked systematically, but donors' levels deeper than 0.1 eV were 0.4 eV from measured ones on average, and anion vacancies' 0.6 eV; any level at which the 4f shell of Pr gains or loses an electron is missing, and so is any charge that needs one; formation energies were 0.5 eV off for Schottky and Frenkel pairs, nearly all in halides, and a like calculation of neutral oxygen vacancies was 0.8 eV off."}, "notes": ["Charges from +4 to −2 were calculated, in a supercell of 104 atoms whose images lie 11.0 Å apart. There, at one mean-value k-point, away from Γ, VASP relaxed 22 defect structures with PBEsol, and then, with r²SCAN, the best at each charge that the defect held. A relaxation stops, often at its first step in the second functional, once it is predicted to gain under 4 meV more in the first or 8 meV in the second, and that gain is counted. One that runs out of steps may have up to 50 meV left. The size correction (after Kumagai and Oba) uses a static permittivity of 7.6 to 14.1 by axis.", "The competing phases have Pr only as trivalent, so a real phase with another valence could raise the defect's least cost.", "The 4f electrons of Pr are held in the core, so any band edge, level or trapping that they would bring is left out.", "O₂ is taken as no richer than at 1000 K and 1 bar, and all else is at 0 K.", "The remaining notes are on the crystal's structure and ground state.", "With spin–orbit coupling a gap in r²SCAN is usually too narrow, so it needn't be nearer the real one than the gap without."], "caution": "Some of these results are doubtful; see the notes after them.", "values": {"host_band_gap_eV": 4.87, "stable_charges": [0], "further_charges_may_be_stable": true, "transition_levels": [], "formation_energy_with_fermi_level_at_valence_band_top_eV": {"0": 0.2}, "formation_energy_with_fermi_level_in_mid_gap_eV": 0.2, "growth_for_these_energies": {"favours_the_defect": "most", "chemical_potentials_from_elements_at_0_K_eV": {"Pr": -6.41, "Bi": 0.0}, "in_equilibrium_with": ["solid Cs₂MoO₄ from the Materials Project", "solid CsPrMo₂O₈ from the Materials Project"]}}, "structure": {"cell": {"a": 8.393, "b": 25.449, "c": 10.475, "beta": 109.98}, "sites": [["Cs", "4e", 0, 0.0606, 0.25], ["Cs", "8f", 0.1106, 0.4405, 0.9434], ["Cs", "8f", 0.121, 0.1879, 0.948], ["Bi", "4e", 0, 0.3043, 0.25], ["Mo", "8f", 0.2094, 0.3122, 0.6386], ["Mo", "8f", 0.2247, 0.0725, 0.6468], ["O", "8f", 0.0027, 0.0753, 0.5799], ["O", "8f", 0.0268, 0.31, 0.4829], ["O", "8f", 0.1084, 0.1792, 0.4024], ["O", "8f", 0.1918, 0.363, 0.7453], ["O", "8f", 0.1893, 0.3658, 0.2648], ["O", "8f", 0.1996, 0.4388, 0.4862], ["O", "8f", 0.2119, 0.4809, 0.2419], ["O", "8f", 0.2284, 0.2511, 0.727]], "relaxed_in": "r²SCAN", "starting_structure": "a calculated one from the Materials Project"}, "ground_state": {"method": "r²SCAN", "program": "our DFT code", "energy_above_hull_meV_per_atom": 0, "magnetic_order": "none"}, "notes_on_the_results": {"notes": ["Aligned by the mean electrostatic potential, HSE06's valence-band top lies 0.55 eV below r²SCAN's, and its conduction-band bottom 0.30 eV above r²SCAN's, whose gap is 4.03 eV with the supercell's settings. These values leave out spin–orbit coupling, which narrows the ground state's gap by 0.45 eV. Unless it is said below, a deep level stays put while those edges move, so its depth changes by that edge's shift.", "It isn't clear whether one of its orbitals shifts with a band edge from r²SCAN to HSE06, which leaves its donor level (between 3.82 and 4.27 eV below the conduction-band bottom) and its level (+4/+2) unsettled.", "At a charge of 0, it has 6 O at 2.37 to 2.50 Å, where Bi had 6 O at 2.20 to 2.62 Å. At a charge of +2, it has 7 O at 2.38 to 2.66 Å, where Bi had 6 O at 2.20 to 2.62 Å. At a charge of +4, it has 6 O at 2.33 to 2.49 Å, where Bi had 6 O at 2.20 to 2.62 Å.", "At a charge of +2 the defect can capture an electron from the conduction-band bottom, which frees 3.65 eV. Its luminescence isn't settled, since its level (+2/+1) turns on whether one of its orbitals moves with a band edge, which is in doubt, so these numbers are only for information. The atoms then move, by 3.3 amu^½ Å in mass-weighted distance, and give 0.79 eV to phonons, so the emission peaks at 2.86 eV. By the forces that set off that motion, the phonons' mean energy is 78 meV, and so the Huang–Rhys factor is 10. That makes the band 0.59 eV wide at half its height in the cold, and 0.61 eV at 300 K. The two states' parabolas cross 2.6 eV up, which is the classical barrier to capture without light. Any error in HSE06's gap passes into these energies. This capture is at the level (+2/+1), 1.22 eV above the valence-band top and 3.65 eV below the conduction-band bottom. That isn't among the levels above, since the state at a charge of +1 misses being stable by 0.17 eV where it comes nearest. In that state, with one unpaired electron and 82% of the atoms' spin on one Bi and six O, it has 7 O at 2.38 to 2.68 Å, where Bi had 6 O at 2.20 to 2.62 Å, and one O atom has moved 0.7 Å towards the defect's site.", "At a charge of +4, but for the move of the valence-band top to HSE06's, holes are bound hardly more deeply than in the perfect crystal, if at all, and may lie on the host. So that charge isn't counted. At a charge of +2, but for the move of the valence-band top to HSE06's, holes are bound hardly more deeply than in the perfect crystal, if at all, and may lie on the host. So that charge isn't counted. Whether a charge more positive than 0 is stable isn't known, since that turns on an energy that this method can't give.", "These numbers aren't settled, and are only for information. With the Fermi level at the valence-band top, the formation energy came out at −3.25 eV at a charge of +4, −2.43 eV at +3, −1.91 eV at +2 and −0.69 eV at +1. Counted from the valence-band top, the runs put the level (+4/+2) at 0.67 eV and the level (+2/0) at 1.05 eV.", "An electron that might trap itself beside it wasn't sought. This Pr has no valence electron left to give once the defect's charge is 0, so at +2 and +4 the further holes are on the host's atoms. Only the nearest neighbours are listed, so longer bonds may be left out. In such a compound of Bi and Mo, HSE06's gap may be too wide as well as too narrow, and the levels' depths err with it. The edges' error also passes into the formation energies of charged states, and of those with a shallow or localised carrier.", "The remaining notes are on the crystal's structure and ground state.", "The ground state's band edges weren't searched for again with spin–orbit coupling, so its gap with that may be too wide.", "Without spin–orbit coupling, a wide gap in r²SCAN of an oxide of Bi is typically within about 10% of the measured edge of absorption."]}, "run_times": {"this_property": ["Our DFT code, r²SCAN single point (52 atoms, 10 k-points): 12 s on 16 vCPUs (AMD EPYC).", "Our DFT code, HSE06 single point with band energies (52 atoms, 6 k-points, bands at 1 k-point): 6.3 min on 32 vCPUs (Intel Xeon).", "Our DFT code, r²SCAN single point with band energies (52 atoms, 20 k-points, bands at 4 k-points): 53 s on 16 vCPUs (Intel Xeon).", "Our DFT code, r²SCAN DFPT Γ-point phonons, permittivity and Born charges with their ground state (52 atoms, 10 k-points, further k-points of its own for the field's response): 4.5 min on 16 vCPUs (AMD EPYC).", "pydefect, finite-size charge corrections, 32 runs: 2 to 8 s each on 4 vCPUs, summing to 87 s.", "Its runs, timed or not, include those on the perfect crystal, and any on an element, but not those behind its hull of competing phases."]}}